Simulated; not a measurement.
{"formula": "Ba3In(BO3)3", "space_group": "R-3", "property": "vacancy", "of": {"defect": "O vacancy", "site": ["O", "18f", 0.0496, 0.1621, 0.3799], "charge": 0}, "method": {"name": "r²SCAN supercell, relaxed in a fixed cell", "program": "dft", "known_error": "In 25 pure metals the vacancy's energy was 0.3 eV from the measured one on average and up to 1.1 eV off, and O's in twelve oxides 0.8 eV and up to 1.9; no alloy or metallic compound was checked, and of magnetic compounds only two oxides, whose O vacancies were 0.3 and 0.9 eV too high."}, "notes": ["It is in a supercell of 128 atoms that repeats every 12.8 Å.", "In the compound the chemical potential of O is at most its element's, and wherever it is lower, the vacancy costs less by as much.", "Only the neutral defect was calculated, though in a crystal with a gap a charged one may cost less.", "An element's sites are numbered in the order in which the structure lists them.", "The remaining notes are on the crystal's structure and ground state.", "The gap in r²SCAN is typically 20 to 30% too narrow, by our tests."], "structure": {"cell": {"a": 12.781, "c": 9.401}, "sites": [["Ba", "18f", 0.0388, 0.4701, 0.3055], ["In", "3a", 0, 0, 0], ["In", "3b", 0, 0, 0.5], ["B", "18f", 0.0553, 0.1864, 0.235], ["O", "18f", 0.0114, 0.2579, 0.1866], ["O", "18f", 0.032, 0.8834, 0.1451], ["O", "18f", 0.0496, 0.1621, 0.3799]], "relaxed_in": "r²SCAN", "starting_structure": "a calculated one from the Materials Project"}, "values": {"formation_energy_with_its_atom_put_in_its_element_eV": 5.63, "the_same_with_no_atom_moved_eV": 6.32, "element_as": "O₂ molecules", "change_of_net_moment_muB": 0.0}, "ground_state": {"method": "r²SCAN", "program": "dft", "energy_above_hull_meV_per_atom": 0, "magnetic_order": "none"}, "notes_on_the_results": {"notes": ["Of the sites that DFT relaxed, the cheapest is O3.", "Relaxing moves the nearest atom, B, by 0.19 Å inwards. The distances that shorten by 0.4 Å or more, to under 3.6 Å, are 1 B–In from 3.27 to 2.60 Å, 1 In–O from 3.76 to 3.29 Å and 1 In–O from 4.37 to 3.59 Å.", "The crystal's gap in r²SCAN is 4.36 eV, and the vacancy leaves 2.0 electrons in it, about 1.2 eV above the valence band.", "A learned potential (PET-OMat) gave DFT its first guesses, and found no other low minimum by pushing the atoms around this vacancy. From the undistorted crystal, DFT reached the same energy. Also relaxed: O2, 0.06 eV higher (its largest move is O's 0.38 Å, its shortest new contact is B–In at 2.51 Å and its highest filled level lies about 1.2 eV above the valence band); O1, 1.00 eV higher (its largest move is B's 0.10 Å and its highest filled level lies about 2.4 eV above the valence band)."]}, "run_times": {"this_property": ["The learned potential PET-OMat, relaxations of a supercell with a vacancy (127 atoms, 3 defect positions): 4.0 min on 16 vCPUs (Intel Xeon).", "r²SCAN relaxation in a fixed cell, 6 runs (4 k-points): from 32 s (128 atoms, 5 steps) to 61 s (127 atoms, 10 steps) on 16 vCPUs (AMD EPYC), summing to 4.8 min.", "r²SCAN single point, 16 runs: from 8 s (32 atoms, 4×4×4 k-mesh) to 73 s (127 atoms, 16 k-points) on 16 vCPUs (AMD EPYC), summing to 12 min.", "r²SCAN single point (32 atoms, 16 k-points): 13 s on 4 vCPUs (AMD EPYC).", "Together these used 5.6 vCPU-hours.", "Its runs, timed or not, include those on the perfect crystal, but not any shared ones behind its element's energy."]}}